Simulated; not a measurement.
{"material": "amorphous P₁₀Se₈₀Te₁₀", "nominal_atomic_percent": {"P": 10.0, "Se": 80.0, "Te": 10.0}, "how_its_cells_were_made": "A learned potential (a NEP) cooled 6 melts of about 100 atoms (starting temperature 1200 K) at 0.7 K/ps, under 0.3 GPa, and another, PET-MAD, annealed them. VASP, in r²SCAN+rVV10 without spin, then relaxed each glass's atoms and volume at 0 K. The melts were cooled under a load, which was chosen to bring six trial glasses near their measured densities. So fast a quench leaves more disorder than a real glass has, and the composition may really crystallise or unmix.", "cell": "Number 1 of 6. One cell's values scatter about the glass's.", "atoms_in_the_cell": {"P": 10, "Se": 80, "Te": 10}, "structure": {"method": "A learned potential's quench, last relaxed in r²SCAN+rVV10 by our DFT code.", "cubic_cell_side_angstrom": 14.504, "positions_angstrom": {"P": [[8.86, 1.28, 9.73], [7.78, 0.67, 7.9], [8.15, 2.72, 5.55], [13.45, 3.68, 4.24], [5.66, 11.69, 8.28], [8.5, 11.14, 0.88], [12.86, 5.73, 5.08], [10.27, 4.61, 3.88], [11.17, 1.29, 12.7], [11.67, 12.12, 1.89]], "Se": [[11.8, 10.37, 8.78], [0.28, 3.52, 2.61], [7.43, 13.69, 4.74], [12.46, 1.03, 0.07], [2.58, 7.1, 9.93], [4.79, 9.63, 8.0], [9.85, 2.14, 14.38], [2.33, 10.69, 12.01], [1.87, 3.99, 13.77], [2.12, 14.13, 3.25], [4.71, 13.14, 6.82], [3.56, 3.39, 0.75], [13.28, 1.64, 9.46], [2.05, 1.57, 9.05], [9.74, 13.1, 1.25], [1.43, 12.0, 2.68], [13.77, 14.4, 5.99], [12.53, 11.25, 14.5], [1.35, 13.46, 6.57], [10.25, 13.98, 9.96], [2.07, 9.49, 13.98], [12.05, 6.45, 11.47], [12.77, 10.91, 5.12], [7.78, 7.84, 7.73], [11.79, 2.92, 8.17], [4.26, 2.2, 12.16], [7.18, 12.06, 13.75], [8.57, 3.78, 2.59], [14.36, 3.09, 6.24], [12.4, 8.7, 12.01], [5.22, 5.2, 0.46], [8.7, 3.96, 13.41], [6.95, 9.39, 11.3], [6.67, 5.73, 11.38], [4.24, 6.36, 8.49], [1.49, 9.09, 9.04], [14.26, 13.58, 11.82], [13.78, 7.08, 3.53], [3.01, 13.81, 14.09], [0.59, 4.67, 10.53], [4.99, 0.3, 13.38], [12.97, 13.57, 2.77], [7.52, 0.2, 2.66], [5.45, 12.4, 10.24], [8.15, 7.5, 11.99], [12.24, 12.7, 6.55], [11.3, 5.92, 0.47], [6.7, 7.25, 3.9], [8.97, 7.42, 3.33], [5.65, 8.31, 1.97], [6.78, 2.69, 7.39], [13.72, 2.94, 11.35], [9.79, 9.62, 0.04], [2.24, 8.77, 3.0], [7.4, 10.66, 2.64], [3.3, 4.52, 7.32], [9.99, 3.23, 9.66], [1.96, 0.78, 1.14], [1.53, 13.78, 8.88], [3.64, 7.02, 1.8], [5.45, 4.23, 4.18], [4.68, 1.95, 4.33], [11.49, 8.28, 7.37], [8.16, 9.67, 6.42], [0.11, 11.32, 11.37], [9.34, 4.61, 5.97], [10.18, 13.75, 12.3], [5.33, 1.09, 2.3], [7.94, 11.5, 7.9], [0.31, 5.55, 6.37], [11.0, 10.69, 3.58], [0.84, 7.62, 12.97], [13.41, 6.06, 9.6], [10.0, 7.13, 8.59], [9.46, 0.96, 6.35], [5.47, 12.25, 4.78], [10.73, 9.84, 10.72], [5.9, 10.17, 13.27], [11.49, 2.59, 3.87], [7.43, 1.62, 11.25]], "Te": [[3.69, 10.71, 2.18], [0.46, 5.91, 0.31], [1.11, 8.67, 6.62], [14.06, 13.41, 14.43], [3.2, 5.23, 4.88], [8.78, 5.81, 0.96], [4.62, 6.27, 12.72], [11.87, 7.92, 1.98], [4.51, 1.67, 9.69], [3.72, 9.38, 5.65]]}}, "density": {"method": "The volume that VASP's r²SCAN+rVV10 gave after the learned potential's quench.", "known_error": "It was about 4% under the measured density in 32 chalcogenide glasses and films.", "g_per_cm3": 4.3}, "thermal_conductivity": {"method": "Calculated by the harmonic theory of Allen and Feldman, in r²SCAN+rVV10 without spin, by our plane-wave PAW DFT code. That relaxed the cell's atoms again at its volume, to 0.003 eV/Å, and found its force constants by perturbation theory, at 300 eV and Γ. They were interpolated to 4×4×4 wavevectors, with the long-ranged forces of the Born charges. A mode's diffusivity sums its couplings to the others by the heat flux, and we gave that sum's delta function a Gaussian's standard deviation of 0.36 meV, which is four spacings of the lower half of the modes. The modes have Bose–Einstein statistics, and the structure is frozen at every temperature. Anharmonicity, the long free paths of sound waves, any electrons' heat and a film's interfaces are left out.", "known_error": "It usually reads low, and it failed its check on changes. For about 35 chalcogenide glasses and films at room temperature, it gave a median of about 0.75 of the measured value, and 0.6 to 1.15 for eight in ten. Most bulk selenides read about 0.7, as did Ge₂Sb₂Te₅, the best-measured film, while one laboratory's films and two Te-rich glasses mostly read high. It followed the changes among bulk Ge–Ga–Se glasses, but among like tellurides it did worse than assuming none. Other temperatures are unchecked, and many such glasses soften or crystallise below 600 K.", "at_300_k_w_per_m_k": 0.131, "along_x_y_and_z_at_300_k_w_per_m_k": [0.14, 0.127, 0.126], "by_temperature_w_per_m_k": {"100 K": 0.123, "150 K": 0.128, "200 K": 0.13, "250 K": 0.131, "300 K": 0.131, "400 K": 0.132, "500 K": 0.132, "600 K": 0.132}}, "dielectric_response": {"method": "Perturbation theory in r²SCAN+rVV10 by our DFT code, on one shifted k-point, with the ions' part from the harmonic modes at Γ. One soft mode can dominate that part in a cell.", "known_error": "These weren't checked against measurements, and defect levels in a quenched cell's gap can inflate them. In 99 chalcogenide cells the electronic constant was a median 6% above that of a method in VASP, and the static one 9%. In this cell, the program warned that the k-points may be too few for this response.", "electronic_dielectric_constant": 8.77, "static_dielectric_constant": 13.2, "mean_born_charges_e": {"P": 1.71, "Se": -0.37, "Te": 1.22}}, "run_times": ["r²SCAN+rVV10 relaxation, perturbation theory with a field and Allen–Feldman sums in our DFT code (100 atoms): 1,213 s on 16 vCPUs (AMD EPYC)."]}